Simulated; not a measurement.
{"formula": "Ag2(PF6)F2", "space_group": "P-3m1", "property": "magnetic moments under pressure", "method": {"name": "r²SCAN, from cells of slightly less and more volume with the shape and atoms relaxed, at 0 K", "program": "dft", "known_error": "In our tests of r²SCAN on three strongly magnetic metals, the net moment's fall with pressure was within 12% of the measured one in two of them, but three times too small in YFe₂, and in 29 crystals whose d ln m/d ln V was 1 or more, another meta-GGA found no magnetic order in half, and typically differed by a factor of two in the rest."}, "notes": ["The remaining notes are on the crystal's structure and ground state.", "Without a U, r²SCAN can turn an insulating oxide or halide with moments into a metal.", "r²SCAN can give a metal moments that are too large, or that the real one lacks, and can choose the wrong order."], "caution": "Some of these results are doubtful; see the notes after them.", "values": {"log_moment_slope_with_log_volume": null, "hydrostatic_bulk_modulus_GPa": null}, "structure": {"cell": {"a": 6.485, "c": 4.21}, "sites": [["Ag", "2d", "1/3", "2/3", 0.2222], ["P", "1a", 0, 0, 0], ["F", "2d", "1/3", "2/3", 0.722], ["F", "6i", 0.1175, 0.8825, 0.2208]], "relaxed_in": "r²SCAN", "starting_structure": "a calculated one from the Alexandria database"}, "ground_state": {"method": "r²SCAN", "program": "dft", "energy_above_hull_meV_per_atom": 78, "magnetic_order": "antiferromagnetic", "kind_of_order_is_decided_in_this_method": false}, "notes_on_the_results": {"notes": ["Under pressure the cell has a strain that costs next to nothing, so no slope is given.", "Its elastic constants didn't settle whether the structure is mechanically stable, and these results are for it with its symmetry kept.", "The remaining notes are on the crystal's structure and ground state.", "The magnetic order is undecided, since the lowest states are too close to rank with confidence.", "The ground state's Fermi level lies about 0.6 eV below a gap of about 2.5 eV, with 2 holes between them for every 22 atoms."]}, "run_times": {"this_property": ["r²SCAN relaxation in a fixed cell, 5 runs (22 atoms, 288 k-points, spin-polarised): from 51 s (4 steps) to 82 s (5 steps) on 16 vCPUs (AMD EPYC), summing to 5.5 min."]}}